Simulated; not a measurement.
{"formula": "In7GaO12", "space_group": "C2/c", "property": "effective masses", "method": {"name": "r²SCAN without spin–orbit coupling or phonons, as the bare bands' conductivity masses, averaged over each edge's carriers at 300 K", "program": "The DFT code and BoltzTraP2 26.3.1", "known_error": "We have no test on bands as narrow as its holes', whose masses depend strongly on the functional, and whose real carriers often hop as small polarons, while in our tests the electrons' masses of 12 semiconductors were 8% off HSE06's."}, "notes": ["A carrier's mass is the harmonic mean over directions.", "The distance to the next band is the least at one k-point, among the states within 0.1 eV of the edge.", "Coordinates of k are in the reciprocal axes of the conventional cell.", "The remaining notes are on the crystal's structure and ground state.", "The gap of an oxide of Zn, Cd, In or tetravalent Sn in r²SCAN is often half the real one."], "structure": {"cell": {"a": 14.171, "b": 10.045, "c": 10.043, "beta": 134.84}, "sites": [["In", "4a", 0, 0, 0], ["In", "4e", 0, 0.2204, 0.25], ["In", "4e", 0, 0.7093, 0.25], ["In", "8f", 0.2148, 0.2512, 0.7178], ["In", "8f", 0.2446, 0.4973, 0.5299], ["Ga", "4b", 0, 0.5, 0], ["O", "8f", 0.0841, 0.3729, 0.4545], ["O", "8f", 0.098, 0.1341, 0.7419], ["O", "8f", 0.1269, 0.3665, 0.0392], ["O", "8f", 0.1336, 0.4155, 0.7617], ["O", "8f", 0.1346, 0.1396, 0.2293], ["O", "8f", 0.1398, 0.0983, 0.5065]], "relaxed_in": "r²SCAN", "starting_structure": "an ordered model of a disordered alloy, made by putting other elements into a structure from the Materials Project or the Crystallography Open Database and relaxing it with the learned potential PET-OMat"}, "values": {"electron_mass_mₑ": 0.21, "electron_masses_by_direction_mₑ": {"normal to the ab plane": 0.21, "along b": 0.21, "along a": 0.21}, "electron_density_of_states_mass_mₑ": 0.21, "effective_density_of_conduction_states_at_300_K_per_cm3": 2.4e+18, "conduction_bottom_at": "Γ", "distance_to_the_next_conduction_band_eV": 3.97, "hole_mass_mₑ": 5.5, "hole_masses_by_direction_mₑ": {"at 6° from a": 4.3, "along b": 5.7, "at 6° from the normal to the ab plane": 7.3}, "hole_density_of_states_mass_mₑ": 10, "effective_density_of_valence_states_at_300_K_per_cm3": 8.2e+20, "valence_top_at": "near k = (0, 0, 0.3)", "distance_to_the_next_valence_band_eV": 0.0}, "ground_state": {"method": "r²SCAN", "program": "dft", "energy_above_hull_meV_per_atom": 19, "magnetic_order": "none"}, "run_times": {"this_property": ["r²SCAN single point with band energies, 7 runs (40 atoms, 24 k-points): from 8 s (bands at 1 k-point) to 89 s (bands at 320 k-points) on 16 vCPUs, summing to 5.3 min.", "BoltzTraP2, band interpolation and Boltzmann transport (40 atoms, 15 bands, 626 irreducible k-points): 18 s on 4 vCPUs (Intel Xeon).", "Together these used 86 vCPU-minutes."]}}